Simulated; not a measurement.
{"material": "amorphous Ge₄₅Te₅₅", "family": "selector and phase-change alloys", "design": {"base": "Te", "second": "Ge", "second_percent": 45, "third": null, "third_percent": 0, "fourth": null, "fourth_percent": 0}, "nominal_atomic_percent": {"Ge": 45.0, "Te": 55.0}, "method": "One cell of this glass, which learned potentials quenched from the melt and DFT then relaxed. One cell's values scatter about the glass's. The melts were cooled under a load, which was chosen to bring six trial glasses near their measured densities. So fast a quench leaves more disorder than a real glass has, and the composition may really crystallise or unmix. The cells were relaxed in r²SCAN+rVV10 at one k-point, without spin, first by VASP and then more tightly by our DFT code, which moved this cell's atoms by up to 0.05 Å. The density, the neighbours, the spectrum and HSE06's levels are our DFT code's, of the cells as it left them. The moduli, the formation energy and any dielectric constant are VASP's, of the cells as VASP had left them. A cell counts as relaxed if no force is over 0.15 eV/Å. A learned potential proposes how the ions follow a strain or a field, and directions in which it slides are pinned. That can leave one cell's modulus a fifth too high. The moduli are Voigt's averages, an upper bound. Neighbours are counted within 0.4 Å of the sum of their covalent radii but not across four-membered rings, and their means are over the atoms. The mean bond length averages each kind of bond's median. The formation energy is from the elements' crystals and molecules, whose runs had their own cutoff and k-meshes, with no correction. The electrons' responses are plain r²SCAN's. The spectrum is our DFT code's, of independent electrons on a 2×2×2 mesh, with the empty bands raised by HSE06's shift. Tauc's line is fitted where α is 100,000 to 400,000 per cm. The index is at 1550 nm, from that spectrum alone. The index leaves out the defects' absorption, below the Tauc gap or under 0.25 eV in r²SCAN. A nearly gapless cell's index can be a fifth from the others'. In plain r²SCAN this cell's gap is 0.25 eV at Γ, but 0.02 eV on the spectrum's mesh, so a gap at Γ overstates its band gap.", "check_against_measurements": {"summary": "Against measurements on chalcogenide films and glasses, this method's mean error, and its root-mean-square error in a change, were: density 3% low and 4% (32 cases, and 1 with no value); Young's modulus 14% low and 20% (32 cases); index 7% high and 11% (18 cases); dielectric constant κ 4% high and 24% (8 cases, and 2 with no value); Tauc gap 22% low and 29% (27 cases). Over amorphous materials of all sorts, they were 1% high and 2% for 50 bond lengths, and 1% high and 13% for 53 coordination numbers. Between like materials the Tauc gap did no better than predicting no change. There were too few cases to judge dielectric constant κ. No formation energy or thermal conductivity was compared. The check didn't have our DFT code's relaxation, spectra and levels, so the errors with those are untested.", "properties": {"density": {"bar": "met", "least_change_taken_as_resolved": "10%"}, "Young's modulus": {"bar": "missed, with an error in a change of 20%, against a bar of 13% and 44% for predicting no change", "least_change_taken_as_resolved": "22%"}, "refractive index": {"bar": "missed, with an error in a change of 11%, against a bar of 3.5% and 22% for predicting no change", "least_change_taken_as_resolved": "13%"}, "mean bond length": {"bar": "missed, with an error in a change of 2.7% among films, against a bar of 2% and 22% for predicting no change", "least_change_taken_as_resolved": "4%"}, "mean coordination number": {"bar": "missed, with an error in a change of 13% (15% among films), against a bar of 10% and 69% for predicting no change", "least_change_taken_as_resolved": "17%"}}, "failed": {"Tauc gap, between like materials": "an error in a change of 29%, against a bar of 9% and 24% for predicting no change"}}, "atoms_in_the_cell": {"Ge": 45, "Te": 55}, "density_g_per_cm3": 5.602, "youngs_modulus_gpa": null, "mean_coordination": 2.9, "mean_bond_length_angstrom": 2.732, "formation_energy_ev_per_atom": 0.057, "refractive_index": null, "bulk_modulus_gpa": null, "shear_modulus_gpa": null, "hse06_gap_between_levels_at_gamma_ev": 0.353, "failures": ["It gave no response to a field. As VASP had left it, its gap in r²SCAN is under 0.25 eV, which is too narrow for a finite field."], "structure_from_the_learned_potential": {"cubic_cell_side_angstrom": 14.404, "positions_angstrom": {"Ge": [[5.378, 9.459, 12.581], [8.803, 4.459, 4.662], [11.618, 6.484, 6.322], [14.305, 1.163, 13.619], [13.307, 11.189, 7.451], [1.499, 4.184, 5.391], [0.638, 7.647, 6.613], [5.297, 9.279, 5.003], [4.199, 7.126, 1.933], [2.445, 12.007, 13.87], [10.135, 10.86, 9.414], [10.209, 9.084, 1.815], [12.667, 0.871, 8.731], [6.473, 13.637, 11.01], [10.75, 0.469, 3.321], [11.37, 6.135, 13.654], [3.126, 6.412, 12.943], [8.33, 12.411, 2.253], [4.338, 3.63, 0.116], [1.48, 9.151, 1.169], [3.552, 13.758, 0.98], [8.951, 3.288, 0.639], [3.454, 10.56, 3.853], [7.977, 5.356, 12.128], [13.918, 12.309, 11.457], [11.04, 3.1, 11.329], [6.73, 2.648, 9.175], [6.268, 5.057, 4.93], [3.893, 2.074, 3.652], [10.023, 1.526, 6.776], [9.172, 10.166, 12.87], [11.867, 12.911, 0.324], [5.582, 2.061, 13.006], [5.67, 14.058, 6.269], [1.14, 7.048, 14.273], [13.806, 4.331, 7.97], [2.775, 1.685, 7.677], [5.883, 11.027, 8.302], [8.017, 9.636, 9.051], [2.203, 11.366, 5.915], [12.321, 5.796, 2.398], [0.088, 3.897, 13.289], [6.55, 6.313, 7.226], [9.676, 9.987, 5.49], [6.78, 0.325, 2.4]], "Te": [[2.1, 4.646, 7.89], [11.449, 9.282, 13.76], [9.306, 12.354, 11.461], [13.325, 6.875, 8.65], [3.521, 4.875, 3.923], [7.587, 10.399, 0.488], [4.723, 11.596, 10.916], [13.676, 0.119, 1.61], [10.567, 12.061, 7.116], [9.515, 4.051, 7.194], [7.263, 13.441, 8.416], [12.536, 1.234, 6.146], [10.504, 3.176, 3.074], [4.044, 9.701, 0.76], [0.742, 4.947, 1.349], [12.779, 8.864, 5.513], [0.363, 11.559, 1.119], [5.995, 5.266, 9.592], [10.118, 0.683, 9.276], [1.976, 8.299, 3.64], [8.866, 7.692, 7.52], [13.337, 4.844, 4.832], [1.763, 14.119, 12.338], [11.683, 3.288, 13.981], [14.356, 12.356, 5.127], [7.118, 11.082, 5.446], [6.329, 3.053, 2.131], [13.915, 6.619, 12.311], [7.846, 8.415, 11.384], [1.522, 1.552, 5.217], [9.601, 0.008, 0.844], [3.324, 8.201, 11.042], [8.508, 0.351, 4.952], [13.668, 2.841, 10.273], [3.443, 13.102, 7.529], [10.531, 5.772, 11.01], [2.63, 4.067, 12.014], [5.262, 2.36, 6.712], [12.399, 10.008, 10.274], [10.017, 6.703, 3.956], [8.741, 6.006, 0.407], [6.473, 7.475, 3.44], [8.07, 2.554, 12.27], [12.885, 8.464, 2.615], [5.92, 14.071, 14.162], [1.493, 9.851, 7.978], [4.545, 13.558, 3.49], [4.678, 1.398, 10.581], [1.268, 9.88, 11.993], [5.559, 6.282, 13.889], [10.698, 11.449, 3.157], [12.251, 14.316, 12.342], [14.363, 13.301, 8.97], [2.554, 1.792, 1.234], [4.639, 8.116, 7.264]]}}, "structure_relaxed_by_dft": {"cubic_cell_side_angstrom": 14.501, "positions_angstrom": {"Ge": [[5.388, 9.634, 12.66], [8.601, 4.082, 4.666], [11.667, 5.601, 6.042], [14.442, 1.232, 13.592], [13.425, 11.244, 7.451], [1.358, 4.437, 5.748], [0.855, 7.507, 6.586], [5.501, 9.411, 5.061], [4.173, 7.228, 1.951], [2.52, 12.26, 14.145], [10.136, 10.881, 9.426], [10.298, 9.002, 1.989], [12.744, 0.86, 8.855], [6.44, 13.725, 11.066], [10.951, 0.318, 3.388], [11.518, 6.125, 13.656], [3.31, 6.46, 12.969], [8.393, 12.432, 2.367], [4.503, 3.724, 0.252], [1.613, 9.348, 1.346], [3.442, 14.062, 1.136], [9.06, 3.351, 0.491], [3.586, 10.56, 3.933], [8.087, 5.5, 12.1], [13.913, 12.22, 11.512], [11.011, 3.232, 11.258], [6.712, 2.638, 9.206], [6.193, 5.243, 5.032], [3.858, 2.286, 3.753], [10.095, 1.39, 6.854], [9.205, 10.287, 13.047], [11.992, 13.102, 0.319], [5.598, 2.091, 13.137], [5.591, 14.134, 6.322], [1.455, 7.343, 14.355], [14.098, 4.474, 7.999], [2.739, 1.796, 7.811], [5.966, 11.074, 8.326], [7.987, 9.647, 9.129], [2.167, 11.625, 5.832], [12.634, 5.895, 1.764], [0.066, 3.879, 13.117], [6.479, 6.425, 7.337], [9.811, 9.98, 5.499], [6.751, 0.323, 2.417]], "Te": [[2.341, 4.644, 8.266], [11.407, 9.398, 14.025], [9.387, 12.384, 11.492], [13.633, 7.057, 8.705], [3.583, 5.026, 4.232], [7.576, 10.597, 0.494], [4.726, 11.613, 10.863], [13.808, 0.31, 1.497], [10.71, 12.069, 7.116], [9.197, 3.782, 7.279], [7.266, 13.552, 8.465], [12.664, 1.384, 6.286], [10.673, 3.046, 3.024], [4.211, 9.959, 1.217], [0.701, 5.205, 1.147], [12.831, 8.135, 5.787], [0.378, 11.648, 1.152], [5.981, 5.263, 9.657], [10.163, 0.49, 9.318], [1.994, 8.359, 3.769], [8.809, 7.68, 7.63], [13.06, 4.285, 3.985], [1.777, 14.184, 12.465], [11.687, 3.338, 13.931], [14.291, 12.204, 5.018], [7.326, 11.191, 5.549], [6.394, 3.102, 2.178], [14.294, 7.776, 12.402], [7.736, 8.565, 11.563], [1.546, 1.748, 5.354], [9.63, 14.482, 0.986], [3.69, 8.115, 10.971], [8.664, 0.277, 4.958], [13.652, 2.993, 10.303], [3.349, 13.277, 7.554], [10.632, 5.905, 10.969], [2.649, 4.133, 12.092], [5.246, 2.347, 6.848], [12.377, 10.03, 10.318], [9.736, 6.458, 4.392], [9.049, 6.088, 0.279], [6.47, 7.529, 3.447], [8.114, 2.575, 12.419], [12.947, 8.388, 2.788], [5.817, 14.207, 14.35], [1.568, 9.896, 7.764], [4.424, 13.652, 3.552], [4.672, 1.398, 10.753], [1.504, 9.877, 11.759], [5.664, 6.416, 14.088], [10.778, 11.438, 3.232], [12.373, 14.424, 12.409], [14.438, 13.322, 9.048], [2.542, 2.036, 1.336], [4.621, 8.309, 7.283]]}}, "structure_as_vasp_had_left_it": {"cubic_cell_side_angstrom": 14.515, "positions_angstrom": {"Ge": [[5.396, 9.635, 12.684], [8.638, 4.119, 4.695], [11.697, 5.609, 6.059], [14.441, 1.232, 13.612], [13.444, 11.244, 7.478], [1.356, 4.414, 5.745], [0.893, 7.506, 6.595], [5.521, 9.415, 5.057], [4.179, 7.237, 1.933], [2.51, 12.263, 14.156], [10.144, 10.898, 9.441], [10.318, 9.022, 1.993], [12.754, 0.859, 8.862], [6.44, 13.742, 11.077], [10.949, 0.332, 3.387], [11.534, 6.146, 13.677], [3.311, 6.463, 12.977], [8.4, 12.444, 2.389], [4.472, 3.738, 0.255], [1.598, 9.359, 1.351], [3.439, 14.065, 1.134], [9.054, 3.366, 0.483], [3.596, 10.566, 3.939], [8.099, 5.533, 12.101], [13.938, 12.242, 11.534], [11.002, 3.25, 11.263], [6.719, 2.641, 9.216], [6.199, 5.226, 5.008], [3.861, 2.276, 3.757], [10.107, 1.384, 6.859], [9.215, 10.304, 13.07], [11.982, 13.103, 0.32], [5.588, 2.101, 13.158], [5.601, 14.137, 6.317], [1.455, 7.35, 14.371], [14.111, 4.47, 8.005], [2.757, 1.785, 7.818], [5.962, 11.084, 8.341], [7.996, 9.66, 9.135], [2.175, 11.624, 5.841], [12.643, 5.906, 1.77], [0.054, 3.883, 13.128], [6.516, 6.421, 7.323], [9.838, 9.988, 5.511], [6.753, 0.322, 2.408]], "Te": [[2.344, 4.641, 8.27], [11.425, 9.411, 14.037], [9.385, 12.404, 11.51], [13.656, 7.063, 8.711], [3.574, 5.025, 4.229], [7.584, 10.601, 0.508], [4.725, 11.623, 10.88], [13.804, 0.299, 1.506], [10.731, 12.085, 7.127], [9.219, 3.781, 7.306], [7.274, 13.565, 8.47], [12.678, 1.377, 6.286], [10.661, 3.074, 3.025], [4.204, 9.973, 1.211], [0.695, 5.203, 1.144], [12.869, 8.141, 5.816], [0.362, 11.67, 1.161], [5.992, 5.276, 9.652], [10.169, 0.487, 9.328], [2.001, 8.358, 3.773], [8.844, 7.7, 7.634], [13.075, 4.282, 3.993], [1.766, 14.2, 12.48], [11.687, 3.345, 13.944], [14.31, 12.197, 5.029], [7.346, 11.201, 5.548], [6.386, 3.098, 2.182], [14.301, 7.781, 12.414], [7.755, 8.579, 11.575], [1.544, 1.724, 5.364], [9.622, 14.506, 0.986], [3.695, 8.12, 10.977], [8.655, 0.295, 4.96], [13.652, 2.999, 10.316], [3.357, 13.282, 7.565], [10.661, 5.936, 10.982], [2.642, 4.135, 12.097], [5.262, 2.345, 6.839], [12.385, 10.041, 10.333], [9.771, 6.491, 4.403], [9.055, 6.112, 0.278], [6.484, 7.528, 3.433], [8.106, 2.589, 12.423], [12.97, 8.398, 2.795], [5.814, 14.216, 14.354], [1.591, 9.894, 7.782], [4.422, 13.653, 3.554], [4.667, 1.406, 10.763], [1.505, 9.881, 11.765], [5.675, 6.434, 14.086], [10.805, 11.467, 3.234], [12.375, 14.437, 12.422], [14.46, 13.341, 9.061], [2.529, 2.024, 1.344], [4.648, 8.302, 7.279]]}}, "notes_on_the_results": {"why_null": "Values of refractive_index that aren't known to be sound are left out. Values of youngs_modulus_gpa, bulk_modulus_gpa and shear_modulus_gpa that aren't known to be sound are left out."}, "run_times": ["melt and quench on a learned NEP in LAMMPS, and an anneal on PET-MAD-S 1.6, 6 runs (100 atoms): 1,172 to 1,862 s each on 4 vCPUs (AMD EPYC).", "r²SCAN+rVV10 relaxation in our DFT code, 6 runs (100 atoms): 55 to 190 s each on 8 vCPUs (AMD EPYC).", "r²SCAN optical spectrum and HSE06 levels in our DFT code, 6 runs (100 atoms): 112 to 236 s each on 16 vCPUs (AMD EPYC)."]}